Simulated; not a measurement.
{"formula": "In2O3", "space_group": "Ia-3", "property": "a dopant's or impurity's charge states, levels and formation energy", "of": {"defect": "Rh on In's site", "site": ["In", "8a", 0, 0, 0]}, "series": ["Guests on In's site in In2O3 (Ia-3)", "Rh on In's site in different crystals"], "results": {"r²SCAN": {"method": {"name": "r²SCAN supercell at one k-point, searched from several starting structures in PBEsol, corrected for its size, and set against HSE06's band edges, with the energies of the states that are stable or nearly so from a larger supercell of 160 atoms", "program": "VASP 6.6.1 for the supercells and the alignment of the band edges, and our DFT code for the host's permittivities, gap in HSE06 and competing phases, with our own scripts for the search, the relaxations and the size correction", "known_error": "As it's run here, against 33 measured levels of 4d and 5d metals on a site (21 in Si or Ge), this method was 0.18 eV off on average, or 14% of the gap (35% at worst), and mostly too high, where guessing mid-gap is 26% off. Any that it didn't find in the gap (5) count as at its edge. That passed our mark. The tests of the method as it's run here weren't blind: the calculation, and our rules for which values count, were refined after results on those cases had been seen, though nothing was fitted to them. Formation energies were checked only for 8 interstitial 3d metals in Si, and were 0.43 eV (16%) from measured ones on average, and mostly too low.", "formation_energies": "They are VASP's, all raised by 0.01 eV, which is our DFT code's difference from it on single points at a charge of +1, each with its own elements. That is because VASP's PAW files here are lighter."}, "values": {"host_band_gap_in_HSE06_eV": 2.6, "stable_charges": [3, 2, 1, 0], "further_charges_may_be_stable": true, "transition_levels": [{"charges": "+3/+2", "above_valence_band_eV": 0.32, "below_conduction_band_eV": 2.29}, {"charges": "+2/+1", "above_valence_band_eV": 0.87, "below_conduction_band_eV": 1.74}, {"charges": "+1/0", "above_valence_band_eV": 1.67, "below_conduction_band_eV": 0.94}], "formation_energy_with_fermi_level_at_valence_band_top_eV": {"+3": -2.8, "+2": -2.48, "+1": -1.62, "0": 0.05}, "formation_energy_with_fermi_level_in_mid_gap_eV": -0.32, "growth_for_these_energies": {"favours_the_defect": "most", "chemical_potentials_from_elements_at_0_K_eV": {"Rh": -0.32, "In": -2.71}, "in_equilibrium_with": ["solid Rh₂O₃ from the Materials Project"]}, "unpaired_electrons": {"+3": 3, "+2": 2, "+1": 1, "0": 0}}, "bader_charges": {"method": "Bader's partition of r²SCAN's density in our DFT code, on VASP's structures and spins, in units of e. They are usually much smaller than formal charges.", "by_the_cell's_charge": {"+3": {"guest": 1.92, "atom_that_it_replaces": 1.96, "nearest_neighbours": [{"element": "O", "count": 6, "mean_charge": -1.08, "in_the_perfect_crystal": -1.3}]}, "+2": {"guest": 1.84, "atom_that_it_replaces": 1.96, "nearest_neighbours": [{"element": "O", "count": 6, "mean_charge": -1.12, "in_the_perfect_crystal": -1.3}]}, "+1": {"guest": 1.67, "atom_that_it_replaces": 1.96, "nearest_neighbours": [{"element": "O", "count": 6, "mean_charge": -1.16, "in_the_perfect_crystal": -1.3}]}, "0": {"guest": 1.39, "atom_that_it_replaces": 1.96, "nearest_neighbours": [{"element": "O", "count": 6, "mean_charge": -1.2, "in_the_perfect_crystal": -1.3}]}}}, "second_code": {"method": "Our DFT code repeated the stable states in r²SCAN as single points on VASP's structures and spins, with its own PAW files and its own energies of the elements. It then searched each for a lower electronic state, with the spin free and the atoms held. The structures, the band edges, any change in a larger supercell and any hydrogen-like estimate are taken from the first calculation, so those aren't checked.", "levels_above_valence_band": {"(+3/+2)": {"VASP_eV": 0.32, "dft_eV": 0.35, "difference_as_percent_of_the_gap": 1.3}, "(+2/+1)": {"VASP_eV": 0.87, "dft_eV": 0.88, "difference_as_percent_of_the_gap": 0.5}, "(+1/0)": {"VASP_eV": 1.67, "dft_eV": 1.71, "difference_as_percent_of_the_gap": 1.7}}, "formation_energy_from_the_elements_in_mid_gap": {"VASP_eV": 2.06, "dft_eV": 2.08, "difference_as_percent": 0.7}, "search_by_charge": {"+3": "It found no state more than 0.05 eV lower.", "+2": "It found no state more than 0.05 eV lower.", "+1": "It found no state more than 0.05 eV lower.", "0": "It found no state more than 0.05 eV lower."}}, "g0w0": {"method": "Our DFT code ran G₀W₀ from r²SCAN, without spin–orbit coupling, on the host's own cell, with a k-mesh of 2×2×2, and on the defect's closed shells, with the supercell's 80 sites and one k-point. A closed shell's quasiparticle gives the level with the atoms held, and our own code corrects that for the cell's size, taking its charge as a point. VASP's energy of the relaxation that follows is added where an electron leaves, and subtracted where one arrives. A level that takes several electrons at once is the mean of its steps. These levels weren't converged in the cell's size or checked against measurements, and a d or f level can depend strongly on the functional from which G₀W₀ starts.", "host's_gap_eV": 2.88, "levels": {"(+1/0)": {"r²SCAN's_level_as_percent_of_HSE06's_gap": 64, "doubt": "Our DFT code warned of this quasiparticle, or it mixes several of r²SCAN's orbitals.", "G₀W₀'s_level_above_its_valence_band_eV": 1.74, "as_percent_of_its_gap": 60, "steps": [{"from_charge": 0, "to_charge": 1, "G₀W₀'s_level_with_the_atoms_held_eV": 1.19, "r²SCAN's_relaxation_energy_eV": 0.52, "change_in_a_larger_supercell_eV": 0.03}]}}}}, "HSE06": {"method": {"name": "HSE06 supercell at one k-point, with the atoms relaxed from where r²SCAN left them after a search in PBEsol, and also from where the other hybrid did, and corrected for its size, with r²SCAN's changes of energy in a larger supercell of 160 atoms", "program": "Our DFT code, after the semilocal runs in VASP 6.6.1, with our own scripts for the search, the relaxations and the size correction", "known_error": "As it's run here, against 33 measured levels of 4d and 5d metals on a site (21 in Si or Ge), this method was 0.12 eV off on average, or 10% of the gap (32% at worst), and mostly too high, where guessing mid-gap is 26% off. Any that it didn't find in the gap (6) count as at its edge. That passed our mark. The tests of the method as it's run here weren't blind: the calculation, and our rules for which values count, were refined after results on those cases had been seen, though nothing was fitted to them."}, "values": {"host_band_gap_eV": 2.61, "stable_charges": null, "transition_levels": [{"charges": "+2/+1", "above_valence_band_eV": 0.51, "below_conduction_band_eV": 2.1}, {"charges": "+1/0", "above_valence_band_eV": 1.39, "below_conduction_band_eV": 1.22}], "capture_of_a_carrier": {"charge_before": 0, "captures": "hole", "zero_phonon_line_eV": 1.39, "relaxation_energy_eV": 0.66, "mean_phonon_energy_meV": 62, "huang_rhys_factor": 10.5, "classical_barrier_to_nonradiative_capture_eV": 0.2, "emission_peak_if_radiative_eV": 0.73, "emission_width_at_300_K_eV": 0.52}}}, "DD-RSH-CAM": {"method": {"name": "DD-RSH-CAM supercell at one k-point, with the atoms relaxed from where r²SCAN left them after a search in PBEsol, and also from where the other hybrid did, and corrected for its size, with r²SCAN's changes of energy in a larger supercell of 160 atoms", "program": "Our DFT code, after the semilocal runs in VASP 6.6.1, with our own scripts for the search, the relaxations and the size correction", "known_error": "As it's run here, against 31 measured levels of 4d and 5d metals on a site (21 in Si or Ge), this method was 0.17 eV off on average, or 13% of the gap (32% at worst), and mostly too high, where guessing mid-gap is 25% off. Any that it didn't find in the gap (6) count as at its edge. That passed our mark. It gave no value for 2 more. The tests of the method as it's run here weren't blind: the calculation, and our rules for which values count, were refined after results on those cases had been seen, though nothing was fitted to them."}, "values": {"host_band_gap_eV": 3.68, "stable_charges": null, "transition_levels": [{"charges": "+1/0", "above_valence_band_eV": 1.99, "below_conduction_band_eV": 1.69}], "capture_of_a_carrier": {"charge_before": 0, "captures": "hole", "zero_phonon_line_eV": 1.99, "relaxation_energy_eV": 0.73, "mean_phonon_energy_meV": 66, "huang_rhys_factor": 11.0, "classical_barrier_to_nonradiative_capture_eV": 0.54, "emission_peak_if_radiative_eV": 1.26, "emission_width_at_300_K_eV": 0.56}}}}, "formation_energy_from_the_elements_in_mid_gap": {"about": "The guest comes from its element at 0 K, and any atom that it replaces returns to its own, so no compound limits their chemical potentials. The Fermi level is in the middle of HSE06's gap, and each method has its own lowest charge there. The elements have r²SCAN's structures and magnetic orders in each method, but for weak moments and moves worth under 0.05 eV, and any change that r²SCAN found in a larger supercell is added in each. Unless it's noted otherwise, the r²SCAN and rev-vdW-DF2 values are VASP's, shifted by our DFT code's difference from it on single points in r²SCAN. The HSE06 value comes from the same code and supercells as its levels, with no dispersion forces. The rev-vdW-DF2 value comes from single points in VASP on r²SCAN's structures and spins, at each charge within 0.5 eV of the lowest in r²SCAN. HSE06's and rev-vdW-DF2's formation energies haven't been checked against measurements. HSE06's value rests on elemental Rh, and a hybrid is poorly suited to a metal with partly filled d bands.", "r²SCAN": {"program": "VASP, shifted towards our DFT code", "charge": 1, "energy_eV": 2.08}, "HSE06": {"program": "our DFT code", "charge": 1, "energy_eV": 1.78, "by_charge_with_fermi_level_at_valence_band_top_eV": {"+2": -0.03, "+1": 0.48, "0": 1.87}}, "rev-vdW-DF2": {"program": "VASP, shifted towards our DFT code", "charge": 1, "energy_eV": 1.76}, "agreement": {"on_the_sign": "they agree", "spread_eV": 0.32, "spread_as_percent_of_the_mean_size": 17}}, "explaining_quantities": {"about": "These are for the first supercell, and the charges that came out stable, except those whose energy is only an estimate. Each functional relaxes from the last one's structure, and stops once it's predicted to gain under 8 meV more (16 in r²SCAN, after its first step), so distances may be a few hundredths of an Å off its own minimum, or still the last one's. One k-point can split bonds that should be equal, by as much as 6% for a soft centre in a narrow gap, and so a splitting of that size doesn't show a real distortion. A guest's move off its site may be false too. Orbitals are Kohn–Sham ones at the supercell's one k-point, which misses the band edges, and count from that functional's own valence-band top with no correction for the cell's charge, so they aren't transition levels. The nearest atoms needn't all be bonded.", "host_band_edges_on_r²SCAN's_structure_with_the_mean_potentials_aligned": {"r²SCAN": {"valence_band_top_eV": 0.0, "conduction_band_bottom_eV": 1.66}, "HSE06": {"valence_band_top_eV": -0.75, "conduction_band_bottom_eV": 1.85}}, "host_static_permittivity_in_r²SCAN_principal_values": [10.5, 10.5, 10.5], "r²SCAN": {"moments_and_shares": "within VASP's atomic spheres", "nearest_atoms_of_the_replaced_atom_Å": {"O": [2.18, 2.18, 2.18, 2.18, 2.18, 2.18]}, "by_charge": {"+3": {"nearest_atoms_Å": {"O": [1.97, 1.97, 1.98, 1.98, 1.98, 1.98]}, "guest_off_its_site_Å": 0.0, "largest_move_of_a_host_atom_Å": 0.23, "the_cell's_moment_μB": 3, "moment_on_the_guest_μB": 1.33, "highest_filled_orbital": {"eV": -0.12, "percent_on_the_guest": 0}, "lowest_empty_orbital": {"eV": 0.18, "percent_on_the_guest": 44}}, "+2": {"nearest_atoms_Å": {"O": [1.99, 1.99, 2.0, 2.0, 2.0, 2.0]}, "guest_off_its_site_Å": 0.0, "largest_move_of_a_host_atom_Å": 0.2, "the_cell's_moment_μB": 2, "moment_on_the_guest_μB": 1.21, "highest_filled_orbital": {"eV": 0.19, "percent_on_the_guest": 44}, "lowest_empty_orbital": {"eV": 0.49, "percent_on_the_guest": 57}}, "+1": {"nearest_atoms_Å": {"O": [2.0, 2.0, 2.02, 2.02, 2.06, 2.06]}, "guest_off_its_site_Å": 0.0, "largest_move_of_a_host_atom_Å": 0.19, "the_cell's_moment_μB": 1, "moment_on_the_guest_μB": 0.72, "highest_filled_orbital": {"eV": 0.51, "percent_on_the_guest": 59}, "lowest_empty_orbital": {"eV": 1.02, "percent_on_the_guest": 68}}, "0": {"nearest_atoms_Å": {"O": [2.07, 2.07, 2.07, 2.07, 2.07, 2.07]}, "guest_off_its_site_Å": 0.0, "largest_move_of_a_host_atom_Å": 0.12, "the_cell's_moment_μB": 0, "highest_filled_orbital": {"eV": 1.2, "percent_on_the_guest": 74}, "lowest_empty_orbital": {"eV": 2.62, "percent_on_the_guest": 1}}}}, "HSE06": {"moments_and_shares": "Hirshfeld's and Voronoi's, in our DFT code", "nearest_atoms_of_the_replaced_atom_Å": {"O": [2.18, 2.18, 2.18, 2.18, 2.18, 2.18]}, "by_charge": {"+4": {"is_settled": false, "nearest_atoms_Å": {"O": [1.87, 1.87, 2.03, 2.03, 2.03, 2.03]}, "guest_off_its_site_Å": 0.0, "largest_move_of_a_host_atom_Å": 0.36, "the_cell's_moment_μB": 4, "moment_on_the_guest_μB": 1.19, "highest_filled_orbital": {"eV": 0.1, "percent_on_the_guest": 14}, "lowest_empty_orbital": {"eV": 1.59, "percent_on_the_guest": 0}}, "+2": {"is_settled": false, "nearest_atoms_Å": {"O": [1.88, 1.88, 2.02, 2.02, 2.03, 2.03]}, "guest_off_its_site_Å": 0.0, "largest_move_of_a_host_atom_Å": 0.33, "the_cell's_moment_μB": 2, "moment_on_the_guest_μB": 1.18, "highest_filled_orbital": {"eV": -0.09, "percent_on_the_guest": 7}, "lowest_empty_orbital": {"eV": 1.63, "percent_on_the_guest": 54}}, "+1": {"is_settled": false, "nearest_atoms_Å": {"O": [1.99, 1.99, 2.01, 2.01, 2.06, 2.06]}, "guest_off_its_site_Å": 0.0, "largest_move_of_a_host_atom_Å": 0.2, "the_cell's_moment_μB": 1, "moment_on_the_guest_μB": 0.75, "highest_filled_orbital": {"eV": 0.18, "percent_on_the_guest": 35}, "lowest_empty_orbital": {"eV": 2.21, "percent_on_the_guest": 65}}, "0": {"is_settled": false, "nearest_atoms_Å": {"O": [2.07, 2.07, 2.07, 2.07, 2.07, 2.07]}, "guest_off_its_site_Å": 0.0, "largest_move_of_a_host_atom_Å": 0.11, "the_cell's_moment_μB": 0, "highest_filled_orbital": {"eV": 0.85, "percent_on_the_guest": 60}, "lowest_empty_orbital": {"eV": 3.57, "percent_on_the_guest": 0}}}}, "DD-RSH-CAM": {"moments_and_shares": "Hirshfeld's and Voronoi's, in our DFT code", "nearest_atoms_of_the_replaced_atom_Å": {"O": [2.18, 2.18, 2.18, 2.18, 2.18, 2.18]}, "by_charge": {"+4": {"is_settled": false, "nearest_atoms_Å": {"O": [1.84, 1.85, 2.02, 2.02, 2.02, 2.02]}, "guest_off_its_site_Å": 0.0, "largest_move_of_a_host_atom_Å": 0.4, "the_cell's_moment_μB": 4, "moment_on_the_guest_μB": 1.32, "highest_filled_orbital": {"eV": 0.1, "percent_on_the_guest": 2}, "lowest_empty_orbital": {"eV": 3.53, "percent_on_the_guest": 53}}, "+1": {"is_settled": false, "nearest_atoms_Å": {"O": [1.99, 1.99, 2.0, 2.0, 2.05, 2.05]}, "guest_off_its_site_Å": 0.0, "largest_move_of_a_host_atom_Å": 0.2, "the_cell's_moment_μB": 1, "moment_on_the_guest_μB": 0.86, "highest_filled_orbital": {"eV": 0.01, "percent_on_the_guest": 18}, "lowest_empty_orbital": {"eV": 3.86, "percent_on_the_guest": 69}}, "0": {"is_settled": false, "nearest_atoms_Å": {"O": [2.07, 2.07, 2.07, 2.07, 2.07, 2.07]}, "guest_off_its_site_Å": 0.0, "largest_move_of_a_host_atom_Å": 0.11, "the_cell's_moment_μB": 0, "highest_filled_orbital": {"eV": 0.51, "percent_on_the_guest": 49}, "lowest_empty_orbital": {"eV": 4.67, "percent_on_the_guest": 0}}}}}, "structure": {"host": {"relaxed_in": "r²SCAN", "relaxed_by": "our DFT code", "cell": {"a": 10.157}, "sites": [["In", "8a", 0, 0, 0], ["In", "24d", 0.2839, 0, 0.25], ["O", "48e", 0.0954, 0.1401, 0.6322]], "starting_structure": "a measured one from the Crystallography Open Database"}, "defect_in_r²SCAN": {"supercell_vectors_Å": [[0.0, 0.0, -10.157], [0.0, 10.157, 0.0], [10.157, 0.0, 0.0]], "the_16_nearest_atoms_from_the_guest_by_charge_Å": {"+3": [["O", 0.8, -1.3, -1.24], ["O", -0.8, 1.3, 1.24], ["O", -1.24, 0.81, -1.31], ["O", 1.24, -0.81, 1.31], ["O", -1.31, -1.24, 0.81], ["O", 1.31, 1.24, -0.81], ["In", -0.01, 2.56, -2.2], ["In", 0.01, -2.56, 2.21], ["In", 2.21, 0.01, -2.56], ["In", -2.21, -0.01, 2.56], ["In", -2.56, 2.21, 0.01], ["In", 2.56, -2.21, -0.01], ["In", -2.9, -0.04, -2.55], ["In", 2.55, 2.9, 0.04], ["In", -2.55, -2.9, -0.04], ["In", 2.9, 0.04, 2.55]], "+2": [["O", -1.25, 0.83, -1.31], ["O", 1.25, -0.83, 1.31], ["O", -1.31, -1.25, 0.83], ["O", 1.31, 1.26, -0.83], ["O", 0.83, -1.31, -1.26], ["O", -0.83, 1.31, 1.26], ["In", 2.55, -2.2, -0.02], ["In", 2.2, 0.01, -2.55], ["In", 0.01, -2.55, 2.2], ["In", -2.2, -0.01, 2.55], ["In", -2.55, 2.2, 0.02], ["In", -0.01, 2.55, -2.2], ["In", -0.04, -2.54, -2.89], ["In", 2.89, 0.04, 2.54], ["In", 2.54, 2.89, 0.04], ["In", -2.54, -2.89, -0.04]], "+1": [["O", 1.32, 1.24, -0.84], ["O", -1.32, -1.24, 0.84], ["O", -1.29, 0.86, -1.3], ["O", 1.28, -0.86, 1.3], ["O", 0.89, -1.34, -1.29], ["O", -0.89, 1.34, 1.3], ["In", 0.02, -2.53, 2.18], ["In", -0.02, 2.53, -2.18], ["In", -2.53, 2.18, 0.03], ["In", 2.53, -2.18, -0.03], ["In", 2.19, 0.0, -2.53], ["In", -2.19, 0.0, 2.53], ["In", 0.02, 2.53, 2.88], ["In", -0.02, -2.53, -2.88], ["In", 2.53, 2.88, 0.03], ["In", -2.53, -2.88, -0.03]], "0": [["O", 0.9, -1.34, -1.3], ["O", -0.9, 1.34, 1.3], ["O", -1.3, 0.9, -1.34], ["O", 1.3, -0.9, 1.34], ["O", -1.34, -1.3, 0.9], ["O", 1.34, 1.3, -0.9], ["In", 2.17, 0.02, -2.52], ["In", 2.52, -2.17, -0.02], ["In", 0.02, -2.52, 2.17], ["In", -2.17, -0.02, 2.52], ["In", -2.52, 2.17, 0.02], ["In", -0.02, 2.52, -2.17], ["In", -0.01, -2.51, -2.87], ["In", -2.87, -0.01, -2.52], ["In", -2.52, -2.86, -0.01], ["In", 2.87, 0.01, 2.52]]}}}, "notes": {"on all the methods": ["Charges from +4 to −2 were calculated, in a supercell of 80 atoms whose images lie 10.2 Å apart. There, at one mean-value k-point, away from Γ, VASP relaxed 95 defect structures with PBEsol, and then, with r²SCAN, the best at each charge that the defect held. A relaxation stops, often at its first step in the second functional, once it is predicted to gain under 4 meV more in the first or 8 meV in the second (16 after its first step), and that gain is counted. One that runs out of steps may have up to 50 meV left. The size correction (after Kumagai and Oba) uses a static permittivity of 10.5. Of the structures in PBEsol, 28 began from random distortions on the reported site, at charges of +4, +3, +2, +1 and 0. Where PBEsol left other forms near the best there, the lowest few were relaxed in r²SCAN too. That stage found no clearly lower state that is counted. Each of two sites of In had its own search through the charges. The numbers here are for the site In1, on which the defect costs least in r²SCAN, to within 0.1 eV, in mid-gap.", "The levels on the other site are only for information, and are from r²SCAN's energies in the first supercell, counted from HSE06's valence-band top. On In2 it costs 0.25 eV more in mid-gap, and has (+3/+2) at 0.22 eV; (+2/+1) at 0.87 eV; (+1/0) at 2.08 eV.", "An electron that might trap itself beside it wasn't sought.", "Only the nearest neighbours are listed, so longer bonds may be left out.", "An element's sites are numbered in the order in which the structure lists them.", "Every value leaves out spin–orbit coupling, which in r²SCAN hardly changes the host's gap.", "The host was relaxed with its symmetry kept. On a coarser k-mesh that both codes took, VASP's gap with the supercell's PAW files differs from our DFT code's in HSE06 by +0.003 eV (+0.1%), and in DD-RSH-CAM by −0.003 eV (−0.1%).", "DD-RSH-CAM's share of exact exchange comes from the electronic permittivity in r²SCAN, and wasn't made self-consistent. Fitted to the screening in the random-phase approximation on r²SCAN's bands, its inverse range is 1.40 Å⁻¹.", "The search can still miss a lower structure. In 91 settled defects of a random sample, twelve further random starting structures at each charge that they held lowered the least energy at some Fermi level by over 0.1 eV in 11, in r²SCAN's first supercell. The median of those falls was 0.4 eV (17% of the gap), and the largest 1.9 eV. Counting unstable charges too, 27 of 424 states fell by over 0.1 eV. This record's values include no such further random structures.", "To scale any error here, 0.1 eV is 3.8% of this crystal's gap in HSE06. The tests and other runs of ours that the methods' notes cite mostly used earlier builds of the programs."], "on r²SCAN": ["Unless it is said below, a deep level stays put while those edges move, so its depth changes by that edge's shift.", "With r²SCAN, VASP also relaxed the states that are stable or nearly so in a larger supercell, of 160 atoms whose images lie 14.4 Å apart, and corrected them likewise. That changed their energies by −0.17 eV at +3, −0.11 eV at +2, −0.02 eV at +1 and +0.01 eV at 0. The results include those changes, while the structures and the relaxation that follows a capture are the first cell's. Any other charge takes the change of the nearest one that was repeated. Counting from the valence-band top, the first cell alone gave (+3/+2) at 0.25 eV; (+2/+1) at 0.78 eV; (+1/0) at 1.64 eV.", "At a charge of 0, it has 6 O at 2.07 Å, where In had 6 O at 2.18 Å. At a charge of +1, with one unpaired electron and 69% of the atoms' spin on one Rh, it has 6 O at 2.00 to 2.06 Å, where In had 6 O at 2.18 Å. At a charge of +2, with two unpaired electrons and 61% of the atoms' spin on one Rh, it has 6 O at 2.00 Å, where In had 6 O at 2.18 Å. At a charge of +3, with three unpaired electrons and 46% of the atoms' spin on one Rh, it has 6 O at 1.97 Å, where In had 6 O at 2.18 Å.", "Of that relaxation, 0.25 eV is the correction for the cell's size, mostly for the ions' polarisation beyond it. The motion and its forces are only those within the cell. By the forces that set off that motion, the phonons' mean energy is 57 meV, and so the Huang–Rhys factor is 9.1. That makes the band 0.40 eV wide at half its height in the cold, and 0.45 eV at 300 K. The two states' parabolas cross 0.63 eV up, which is the classical barrier to capture without light. Any error in HSE06's gap passes into these energies. Stiff modes rule the phonons' mean energy, so the Huang–Rhys factor is a lower bound. This isn't the light of a transition within Rh's own d or f shells, which wasn't calculated. The hole is taken from its band's edge, though by this method it first traps itself in this crystal, by 0.34 eV, which would lower the zero-phonon line by as much. In our tests of an earlier version of this method in GaN, emission peaks were 0.15 to 0.9 eV too low, or 4 to 26% of its gap.", "Where Rh has a partly filled d or f shell, its levels are less sure, since r²SCAN misplaces such a shell. At a charge of +4 a state with four unpaired electrons lay lowest in PBEsol, but had some of its charge in a band. So the one that was kept, with no unpaired electrons, may be an excited state, and that charge more stable than it seems.", "No formation energy is given at a charge of +4, where the spin that lay lowest in PBEsol had some of its charge in a band, so that the one that was kept may be an excited state.", "O₂ is taken as no richer than at 1000 K and 1 bar, and all else is at 0 K. With the Fermi level less than 1.62 eV above the valence-band top its energy is below zero, so it would form until it had pushed the Fermi level back.", "The level (+3/+2) lies inside r²SCAN's own valence band, and would leave the gap if it moved with that edge to HSE06's. By this method, the last hole at a charge of +3 is bound hardly more deeply, if at all, than one that traps itself in the perfect crystal, which gains 0.34 eV with its self-interaction avoided. So it may belong or pass to the host, and that charge may not be stable. HSE06 often makes so wide a gap too narrow, by a few tenths of an eV or, in the widest, by over 2 eV, so levels may lie further from one edge or both than is given, and one just inside the true gap may be missed. The edges' error also passes into the formation energies of charged states, and of those with a shallow or localised carrier.", "The chemical potentials rest on energies at 0 K in r²SCAN, by our DFT code, of the elements, the host and any competing phases, each relaxed within its symmetry and searched for lower magnetic states in small cells. Those phases were picked from lists of known and predicted crystals by earlier calculations and learned potentials' estimates, so one may have been missed. Unmeasured cells that seem to be only the host with a little of the guest weren't counted.", "The formation energy depends only on the difference between the two chemical potentials, and other pairs may give the same."], "on HSE06": ["Our DFT code then relaxed the perfect cell and seven of the defect's structures in HSE06, on the same lattice. The perfect cell's atoms hardly moved. The valence-band top and the gap of 2.61 eV are HSE06's by our DFT code for the crystal's own cell, whose atoms were relaxed likewise, but on a k-mesh and with its symmetry kept. That hardly changed the gap.", "At a charge of +4 the last holes include some on the host's atoms, up to 6.7 Å from the guest. Their level of 0.00 eV is hardly deeper, if at all, than that of a hole in the perfect crystal, which we estimate at 0.19 eV. So that charge isn't counted. Whether a charge more positive than +2 is stable isn't known.", "At each structure's end our DFT code searched for a lower electronic state, with the net spin free. The atoms were held in that search, so it can miss a state that is lower only once they have moved. For the states that count it found none more than 0.03 eV lower.", "At a charge of +4 the defect was also relaxed from the structure and spin that it has in DD-RSH-CAM, which gave the state that counts, whose gain on relaxing is from there.", "With r²SCAN, VASP also relaxed the states that are stable or nearly so in a larger supercell, of 160 atoms whose images lie 14.4 Å apart, and corrected them likewise. That changed their energies by −0.17 eV at +3, −0.11 eV at +2, −0.02 eV at +1 and +0.01 eV at 0. HSE06 wasn't run in that cell, and its energies at those charges are given the same changes. Any other charge takes the change of the nearest one that was repeated.", "As the Fermi level rises through the gap, the defect's charge seems to go from +4 to +2, then +1, then 0. (+4/+2) isn't settled, and came out 0.00 eV above the valence-band top and 2.60 eV below the conduction-band bottom. It takes more than one electron at once (negative U), and there the charge +3 lies 0.39 eV higher. (+2/+1) lies 0.51 eV above the valence-band top and 2.10 eV below the conduction-band bottom. (+1/0) lies 1.39 eV above the valence-band top and 1.22 eV below the conduction-band bottom. No negative state was found to be stable in the gap.", "At a charge of 0, it has 6 O at 2.07 Å, where In had 6 O at 2.18 Å. At a charge of +1, with one unpaired electron and 72% of the atoms' spin on one Rh, it has 6 O at 1.99 to 2.06 Å, where In had 6 O at 2.18 Å. At a charge of +2, with two unpaired electrons and 58% of the atoms' spin on one Rh, it has 6 O at 1.88 to 2.03 Å, where In had 6 O at 2.18 Å. At a charge of +4, with four unpaired electrons and 61% of the atoms' spin on one Rh and two O, it has 6 O at 1.87 to 2.03 Å, where In had 6 O at 2.18 Å.", "The defect's own relaxation in HSE06 gained 0.10 eV at +4, 0.13 eV at +3, 0.18 eV at +2, 0.01 eV at +1 and 0.00 eV at 0.", "At a charge of 0 the defect can capture a hole from the valence-band top, which frees 1.39 eV. The atoms then move, by 1.3 amu^½ Å in mass-weighted distance, and give 0.66 eV to phonons, so the emission peaks at 0.73 eV. Of that relaxation, 0.27 eV is the correction for the cell's size, mostly for the ions' polarisation beyond it. The motion and its forces are only those within the cell. By the forces that set off that motion, the phonons' mean energy is 62 meV, and so the Huang–Rhys factor is 11. That makes the band 0.48 eV wide at half its height in the cold, and 0.52 eV at 300 K. The two states' parabolas cross 0.20 eV up, which is the classical barrier to capture without light. Any error in HSE06's gap passes into these energies. Stiff modes rule the phonons' mean energy, so the Huang–Rhys factor is a lower bound. This isn't the light of a transition within Rh's own d or f shells, which wasn't calculated. This hybrid's light, as it's calculated here, wasn't checked against measurement.", "Where Rh has a partly filled d or f shell, its levels are less sure, since its starting structures and spins come from semilocal functionals, and a hybrid too can misplace such a shell. That near the valence-band top, and at so high a charge, (+4/+2) may not lie in the gap at all, given the error of the correction for the cell's size.", "HSE06 often makes so wide a gap too narrow, by a few tenths of an eV or, in the widest, by over 2 eV, so levels may lie further from one edge or both than is given, and one just inside the true gap may be missed.", "The search can miss holes that are trapped on separate anions, and the hybrid was given a further start for them only where its notes say so, on one choice of atoms. So a state with several holes may lie lower than any here, by some tenths of an eV or more, which would move or add levels on the valence band's side."], "on DD-RSH-CAM": ["Our DFT code then relaxed the perfect cell and seven of the defect's structures in DD-RSH-CAM, on the same lattice. The perfect cell's atoms moved by up to 0.01 Å, which gained 0.03 eV, and the defect's structures were given the same moves beforehand. The valence-band top and the gap of 3.68 eV are DD-RSH-CAM's by our DFT code for the crystal's own cell, whose atoms were relaxed likewise, but on a k-mesh and with its symmetry kept. That hardly changed the gap. DD-RSH-CAM's share of exact exchange falls from 100% at short range to 23% at long range, which is the inverse of the crystal's electronic permittivity, and is half way between at 0.3 Å.", "At a charge of +4 the last holes include some on the host's atoms, up to 6.7 Å from the guest. Their level of 1.04 eV is hardly deeper, if at all, than that of a hole in the perfect crystal, which we estimate at 1.22 eV. So that charge isn't counted. Whether a charge more positive than +1 is stable isn't known.", "At each structure's end our DFT code searched for a lower electronic state, with the net spin free. The atoms were held in that search, so it can miss a state that is lower only once they have moved. At a charge of +4 the state that counts is that search's, with four unpaired electrons, and lies 2.87 eV below the state with no net spin from which the search began, which is part of its gain on relaxing.", "At a charge of +3 the defect was also relaxed from the structure and spin that it has in HSE06, which gave no clearly lower state that it holds tightly.", "With r²SCAN, VASP also relaxed the states that are stable or nearly so in a larger supercell, of 160 atoms whose images lie 14.4 Å apart, and corrected them likewise. That changed their energies by −0.17 eV at +3, −0.11 eV at +2, −0.02 eV at +1 and +0.01 eV at 0. DD-RSH-CAM wasn't run in that cell, and its energies at those charges are given the same changes. Any other charge takes the change of the nearest one that was repeated.", "As the Fermi level rises through the gap, the defect's charge seems to go from +4 to +1, then 0. (+4/+1) isn't settled, and came out 1.04 eV above the valence-band top and 2.64 eV below the conduction-band bottom. It takes more than one electron at once (negative U), and there the charge +3 lies 0.64 eV higher and +2 lies 0.03 eV higher. (+1/0) lies 1.99 eV above the valence-band top and 1.69 eV below the conduction-band bottom. No negative state was found to be stable in the gap.", "That puts (+3/+2) 2.29 eV, (+2/+1) 1.74 eV and (+1/0) 0.94 eV below HSE06's conduction-band bottom.", "At a charge of 0, it has 6 O at 2.07 Å, where In had 6 O at 2.18 Å. At a charge of +1, with one unpaired electron and 81% of the atoms' spin on one Rh, it has 6 O at 1.99 to 2.05 Å, where In had 6 O at 2.18 Å. At a charge of +4, with four unpaired electrons and 72% of the atoms' spin on one Rh and two O, it has 6 O at 1.84 to 2.02 Å, where In had 6 O at 2.18 Å.", "The defect's own relaxation in DD-RSH-CAM gained 3.20 eV at +4, 0.76 eV at +3, 0.27 eV at +2, 0.03 eV at +1 and 0.01 eV at 0.", "At a charge of 0 the defect can capture a hole from the valence-band top, which frees 1.99 eV. The atoms then move, by 1.3 amu^½ Å in mass-weighted distance, and give 0.73 eV to phonons, so the emission peaks at 1.26 eV. Of that relaxation, 0.28 eV is the correction for the cell's size, mostly for the ions' polarisation beyond it. The motion and its forces are only those within the cell. By the forces that set off that motion, the phonons' mean energy is 66 meV, and so the Huang–Rhys factor is 11. That makes the band 0.52 eV wide at half its height in the cold, and 0.56 eV at 300 K. The two states' parabolas cross 0.54 eV up, which is the classical barrier to capture without light. Any error in DD-RSH-CAM's gap passes into these energies. Stiff modes rule the phonons' mean energy, so the Huang–Rhys factor is a lower bound. This isn't the light of a transition within Rh's own d or f shells, which wasn't calculated. This hybrid's light, as it's calculated here, wasn't checked against measurement.", "Where Rh has a partly filled d or f shell, its levels are less sure, since its starting structures and spins come from semilocal functionals, and a hybrid too can misplace such a shell.", "In our tests on oxides of Zn, Cd or main-group metals, DD-RSH-CAM's gap was usually wider than the measured one, in nine of them by 0.7 eV on average. So this gap may be too wide, and levels may lie nearer one edge or both than is given.", "The search can miss holes that are trapped on separate anions, and the hybrid was given a further start for them only where its notes say so, on one choice of atoms. So a state with several holes may lie lower than any here, by some tenths of an eV or more, which would move or add levels on the valence band's side.", "No charge more positive than +4 was calculated, though it may reach one, so a level may be missing, and the formation energy too high."]}, "run_times": ["HSE06 single point, with a search for lower states, in our DFT code (80 atoms): 14 s on one H100.", "HSE06 relaxation, with a search for lower states, in our DFT code, 7 runs (80 atoms): 13 to 73 s each on one H200.", "HSE06 band edges of the host in our DFT code (40 atoms): 54 s on 16 vCPUs (AMD EPYC).", "HSE06 relaxation of the host's own cell in our DFT code (40 atoms): 105 s on 8 vCPUs (AMD EPYC).", "HSE06 band edges of the host in our DFT code (40 atoms): 225 s on 8 vCPUs (Intel Xeon).", "HSE06 relaxation, with a search for lower states, in our DFT code (80 atoms): 39 s on one H100.", "DD-RSH-CAM single point, with a search for lower states, in our DFT code, 2 runs (80 atoms): 454 to 1,683 s each on 8 vCPUs (AMD EPYC).", "DD-RSH-CAM relaxation, with a search for lower states, in our DFT code (80 atoms): 398 s on 8 vCPUs (AMD EPYC).", "DD-RSH-CAM band edges of the host in our DFT code (40 atoms): 102 s on 16 vCPUs (AMD EPYC).", "DD-RSH-CAM relaxation of the host's own cell in our DFT code (40 atoms): 226 s on 8 vCPUs (Intel Xeon).", "DD-RSH-CAM band edges of the host in our DFT code (40 atoms): 318 s on 8 vCPUs (AMD EPYC).", "DD-RSH-CAM relaxation, with a search for lower states, in our DFT code, 6 runs (80 atoms): 19 to 273 s each on one H200.", "DD-RSH-CAM relaxation, with a search for lower states, in our DFT code, 2 runs (80 atoms): 155 to 178 s each on one H100.", "HSE06 single point, with a search for lower states, in our DFT code (80 atoms): 1,134 s on 8 vCPUs (AMD EPYC).", "HSE06 single point of a reference in our DFT code, 2 runs (1 atoms): 18 to 26 s each on 8 vCPUs (AMD EPYC).", "r²SCAN single point, with a search for lower states, in our DFT code, 5 runs (80 atoms): 42 to 189 s each on 8 vCPUs (AMD EPYC).", "r²SCAN single point of a reference in our DFT code, 2 runs (1 atoms): 3 to 4 s each on 8 vCPUs (AMD EPYC).", "G₀W₀ of the host in our DFT code (40 atoms): 22 s on 16 vCPUs (AMD EPYC).", "G₀W₀ of a doped supercell in our DFT code (80 atoms): 96 s on 16 vCPUs (AMD EPYC)."]}